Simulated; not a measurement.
{"material": "amorphous Al₅₀Si₂₀Hf₁₈La₁₂ oxide", "nominal_atomic_percent": {"Al": 18.59, "Hf": 6.69, "La": 4.46, "O": 62.83, "Si": 7.43}, "how_its_cells_were_made": "The learned potential PET-MAD-S 1.6 cooled 6 melts of about 100 atoms (starting temperature 3200 to 4300 K) at 70 to 94 K/ps, with its pressure corrected to DFT's, to 45% of their starting temperature, and then to 300 K in a few ps. VASP, in r²SCAN+rVV10 without spin, then relaxed each glass's atoms and volume at 0 K. Springs kept the hot anions from pairing. So fast a quench leaves more disorder than a real glass has, and the composition may really crystallise or unmix.", "cell": "Number 5 of 6. One cell's values scatter about the glass's.", "atoms_in_the_cell": {"Al": 18, "Hf": 6, "La": 4, "O": 61, "Si": 8}, "structure": {"method": "A learned potential's quench, last relaxed in r²SCAN+rVV10 by our DFT code.", "cubic_cell_side_angstrom": 10.637, "positions_angstrom": {"Al": [[7.58, 5.85, 9.59], [6.42, 3.15, 10.23], [0.31, 10.11, 9.49], [2.16, 3.73, 2.64], [9.06, 0.93, 5.96], [7.12, 6.22, 4.84], [0.65, 2.61, 0.25], [1.36, 2.22, 8.19], [7.03, 10.18, 4.19], [3.69, 5.33, 4.81], [9.94, 5.76, 3.85], [5.65, 7.72, 10.59], [1.47, 3.83, 5.48], [9.59, 8.56, 5.3], [6.37, 5.5, 1.68], [1.28, 10.38, 6.49], [3.07, 8.21, 8.41], [9.85, 2.94, 3.38]], "Hf": [[2.12, 7.34, 3.16], [2.65, 0.47, 3.16], [4.02, 8.94, 5.39], [4.03, 1.8, 5.86], [5.44, 2.03, 2.45], [7.38, 0.14, 0.54]], "La": [[9.16, 4.24, 7.29], [3.25, 4.96, 10.32], [8.6, 7.81, 2.12], [4.03, 1.16, 9.52]], "O": [[7.88, 2.05, 10.31], [9.24, 2.1, 4.75], [6.85, 0.44, 2.61], [2.88, 6.63, 9.05], [0.08, 5.21, 5.37], [7.66, 6.17, 0.64], [6.79, 6.82, 6.44], [2.35, 9.04, 6.96], [2.78, 5.32, 3.17], [0.78, 7.7, 5.13], [9.23, 4.49, 3.01], [4.77, 3.3, 9.64], [2.86, 9.19, 3.68], [0.83, 0.5, 8.07], [2.33, 5.49, 6.05], [6.13, 3.79, 1.3], [9.14, 10.17, 1.47], [2.31, 0.57, 5.29], [4.32, 8.78, 10.07], [4.54, 7.96, 7.29], [3.21, 3.49, 5.05], [5.7, 1.32, 0.55], [0.21, 6.84, 2.76], [8.83, 6.92, 4.56], [10.06, 2.1, 1.78], [0.63, 0.61, 0.29], [0.53, 6.55, 7.62], [5.78, 9.04, 4.59], [3.33, 2.41, 2.3], [10.37, 8.44, 9.41], [8.56, 9.35, 4.06], [6.81, 9.14, 7.71], [9.02, 6.24, 8.76], [7.72, 4.56, 5.5], [6.83, 8.88, 0.56], [9.14, 0.09, 9.53], [6.28, 7.0, 9.06], [2.04, 2.61, 9.76], [3.24, 10.44, 1.25], [3.0, 1.94, 7.52], [5.74, 2.77, 6.31], [6.33, 0.82, 8.61], [7.34, 0.31, 5.9], [10.27, 10.25, 5.84], [5.03, 6.34, 0.83], [6.46, 2.98, 3.8], [6.8, 6.4, 3.11], [9.28, 8.16, 6.96], [1.33, 3.98, 1.14], [7.34, 4.23, 9.11], [2.09, 9.42, 9.66], [3.63, 7.11, 4.66], [8.78, 1.83, 7.52], [5.41, 5.09, 4.95], [0.7, 3.21, 6.92], [4.52, 0.92, 3.99], [4.83, 10.62, 6.66], [0.97, 3.2, 3.85], [2.5, 7.86, 1.28], [0.7, 0.08, 2.9], [10.22, 2.67, 9.4]], "Si": [[1.01, 6.42, 6.1], [6.34, 3.75, 5.19], [10.4, 0.49, 1.69], [2.98, 9.1, 0.38], [6.37, 10.62, 7.25], [6.12, 7.69, 7.55], [8.95, 1.64, 9.13], [9.93, 7.48, 8.23]]}}, "density": {"method": "The volume that VASP's r²SCAN+rVV10 gave after the learned potential's quench.", "known_error": "It was 4% from the measured density (root mean square) in 45 oxide glasses and dense films.", "g_per_cm3": 4.57}, "thermal_conductivity": {"method": "Calculated by the harmonic theory of Allen and Feldman, in r²SCAN+rVV10 without spin, by our plane-wave PAW DFT code. That relaxed the cell's atoms again at its volume, to 0.003 eV/Å, and found its force constants by perturbation theory, at 500 eV and Γ. They were interpolated to 4×4×4 wavevectors, with the long-ranged forces of the Born charges. A mode's diffusivity sums its couplings to the others by the heat flux, and we gave that sum's delta function a Gaussian's standard deviation of 1.4 meV, which is four spacings of the lower half of the modes. The modes have Bose–Einstein statistics, and the structure is frozen at every temperature. Anharmonicity, the long free paths of sound waves, any electrons' heat and a film's interfaces are left out.", "known_error": "It usually reads low, and it failed its check on films. For about 55 bulk oxide glasses at room temperature, it gave a median 0.8 of the measured value, and 0.65 to 1.1 for eight in ten. About a quarter of those were measured as diffusivities, which we multiplied by our own heat capacities. For 19 oxide and nitride films the median was 0.8 too, but that range was 0.5 to 1.6, and it predicted the changes between one laboratory's films no better than assuming none. In–Zn and In–Ga–Zn oxides read 0.45 to 0.75, and no oxide of Hf or Zr could be checked. Other temperatures are nearly unchecked, and the cold values can be much lower still, as Si₃N₄'s was at 100 K.", "at_300_k_w_per_m_k": 0.853, "along_x_y_and_z_at_300_k_w_per_m_k": [0.814, 0.841, 0.903], "by_temperature_w_per_m_k": {"100 K": 0.379, "150 K": 0.552, "200 K": 0.684, "250 K": 0.781, "300 K": 0.853, "400 K": 0.946, "500 K": 1.0, "600 K": 1.03}}, "dielectric_response": {"method": "Perturbation theory in r²SCAN+rVV10 by our DFT code, on a shifted 2×2×2 mesh, with the ions' part from the harmonic modes at Γ. One soft mode can dominate that part in a cell.", "known_error": "These weren't themselves checked against measurements. In 356 oxide cells both constants were a median 2% above those of a method in VASP, whose static constant erred by about 25% against measured oxides. That one was 1.6 to 1.8 times too high for five of nine films with much La or Zr, and only 0.4 to 0.6 of the four highest measured constants, those of Nb₂O₅, SrTa₂O₆, LaLuO₃ and a bismuth borate.", "electronic_dielectric_constant": 3.1, "static_dielectric_constant": 10.8, "mean_born_charges_e": {"Al": 2.83, "Hf": 4.57, "La": 4.01, "O": -1.97, "Si": 3.24}}, "run_times": ["r²SCAN+rVV10 relaxation, perturbation theory with a field and Allen–Feldman sums in our DFT code (97 atoms): 391 s on 16 vCPUs (AMD EPYC)."]}